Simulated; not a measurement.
{"formula": "GaF3", "space_group": "R-3c", "property": "the gap in a hybrid whose exact exchange follows the crystal's screening at every distance", "method": {"name": "a range-separated dielectric-dependent hybrid, starting from the crystal as relaxed in r²SCAN", "program": "dft", "run_in": "DD-RSH-CAM with spin–orbit coupling", "in_general": "DD-RSH-CAM (Chen et al., 2018, Phys. Rev. Materials 2, 073803) has full exact exchange at short range, and at long range a share 1/ε∞, by r²SCAN. Elements beyond Ni bring spin–orbit coupling, except beside some lanthanides. Zero-point motion is omitted. On 37 semiconductors without O or Cu, at measured cells, its mean error was 0.16 eV, and plain HSE06's 0.22. Many oxides' gaps are 0.5 to 1 eV too wide. The DFT code gives the permittivity, the screening and the levels. Our own scripts fit the range, and find the band edges, taking levels between the k-mesh's points from a like hybrid of shorter range.", "caveats": ["DD-RSH-CAM tends to overestimate gaps over 10 eV. In our tests four that it put at 13.7 to 23.7 eV were 0.6 to 2.1 eV too wide, with zero-point motion allowed for."]}, "notes": ["The DFT code calculated the crystal as relaxed in r²SCAN, with no atom moved, and made its orbitals self-consistent in the dielectric-dependent hybrid DD-RSH-CAM. Here its share of exact exchange falls from 100% at short range to 44.9% at long range, and the rest is PBE's. The share is half way down when two electrons are 0.32 Å apart.", "DD-RSH-CAM tends to overestimate gaps over 10 eV. In our tests four that it put at 13.7 to 23.7 eV were 0.6 to 2.1 eV too wide, with zero-point motion allowed for."], "values": {"band_gap_by_DD-RSH-CAM_in_eV": 12.07, "excess_of_the_least_direct_gap_over_the_band_gap_by_DD-RSH-CAM_in_eV": 0.04, "electronic_permittivity_by_r²SCAN": 2.23, "inverse_range_of_the_screening_in_Å⁻¹": 1.49}, "structure": {"cell": {"a": 4.937, "c": 13.103}, "sites": [["Ga", "6b", 0, 0, 0], ["F", "18e", 0.3807, 0, 0.25]], "relaxed_in": "r²SCAN", "starting_structure": "a measured one from the Crystallography Open Database"}, "notes_on_the_results": {"notes": ["The share at long range is the inverse of the electronic permittivity, which by perturbation theory in r²SCAN is 2.23, the mean of the principal values 2.22, 2.22 and 2.24.", "The inverse range, μ = 1.49 Å⁻¹, is fitted to the screening, as calculated at 380 wavevectors in the random-phase approximation on r²SCAN's bands.", "Band gap in DD-RSH-CAM, with spin–orbit coupling: 12.07 eV, indirect, from the zone-boundary point k = (0, 0.5, 1) to Γ. The least direct gap is 12.12 eV, at Γ. Without the coupling the band gap is 12.08 eV. Here k is in the reciprocal axes of the conventional cell."]}, "run_times": {"this_calculation": ["r²SCAN DFPT permittivity and Born charges with their ground state (8 atoms, 100 k-points): 33 s on 4 vCPUs (AMD EPYC).", "RPA@r²SCAN dielectric matrix at one q-point with its ground state (8 atoms, 9 k-points, 828 empty bands, 150 eV screening cutoff): 13 s on 4 vCPUs (AMD EPYC).", "DD-RSH-CAM single point (8 atoms, 4×4×4 k-mesh): 7 s on 16 vCPUs (AMD EPYC).", "DD-RSH-CAM's screened stand-in single point with band energies (8 atoms, 4×4×4 k-mesh, bands at 2 k-points): 23 s on 16 vCPUs (AMD EPYC).", "r²SCAN+SOC single point with band energies (8 atoms, 4×4×4 k-mesh, with a search for the band edges over many further k-points): 34 s on 16 vCPUs (Intel Xeon).", "DD-RSH-CAM+SOC single point (8 atoms, 4×4×4 k-mesh): 2.0 min on 16 vCPUs (AMD EPYC).", "DD-RSH-CAM's screened stand-in+SOC single point with band energies (8 atoms, 4×4×4 k-mesh, bands at 1 k-point): 43 s on 16 vCPUs (AMD EPYC).", "Together these used 64 vCPU-minutes."]}}